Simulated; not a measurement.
{"formula": "PdTe", "space_group": "R3m", "property": "surface energy and work function", "of": {"face": "(1 1 -2 0)", "termination": "Te, with Pd at 0.48 Å beneath it as cut"}, "method": {"name": "r²SCAN on a slab", "program": "dft", "known_error": "In our r²SCAN tests, work functions were 0.2 eV too low on average and up to 0.7 (37 faces of 16 crystals), and five elements' mean surface energies within 21% of measurement; compounds' are untested."}, "notes": ["The surface stress is rough: in our test on one face of a metal, it went from 0.8 to 1.9 N/m with the mesh and the thickness.", "The cut breaks 8.2 Pd–Te (2.69 Å) bonds per nm², for the two new faces together.", "The slab is bare and stoichiometric. A learned potential (PET-OMat) chose its cut and starting positions, from which r²SCAN relaxed it. A reconstruction may have been missed, and no other thickness was tried.", "The values leave out spin–orbit coupling."], "values": {"surface_energy_J_per_m2": 0.44, "work_function_eV": 4.94, "tensile_surface_stress_averaged_over_directions_N_per_m": 0.9, "outer_atoms_move_out_from_slab_middle_A": {"Te": 0.07}}, "structure": {"cell": {"a": 11.194, "c": 3.769}, "sites": [["Pd", "9b", 0.0848, 0.9152, 0], ["Te", "9b", 0.2202, 0.7798, 0.154]], "relaxed_in": "r²SCAN", "starting_structure": "a calculated one from the Open Quantum Materials Database", "slab": {"atoms": 18, "thickness_A": 16.8, "surface_cell": {"a": 3.77, "b": 6.58, "gamma": 79.0}}}, "ground_state": {"method": "r²SCAN", "program": "dft", "energy_above_hull_meV_per_atom": 5, "magnetic_order": "none"}, "run_times": {"this_property": ["The learned potential PET-OMat, first guess at the structure, which DFT may not use (6 atoms): 8 s on 4 vCPUs (Intel Xeon).", "The learned potential PET-OMat, screening and relaxations of candidate slabs, 3 runs (at most 112 atoms): from 55 s (1 face) to 3.5 min (12 faces) on 16 vCPUs, summing to 5.5 min.", "r²SCAN relaxation in a fixed cell, 3 runs (cell with vacuum): from 38 s (18 atoms, 60 k-points, 4 steps) to 77 s (30 atoms, 36 k-points, 5 steps) on 16 vCPUs (AMD EPYC), summing to 3.0 min.", "r²SCAN single point, 3 runs (cell with vacuum): from 53 s (18 atoms, 135 k-points) to 61 s (30 atoms, 75 k-points) on 16 vCPUs (AMD EPYC), summing to 2.8 min.", "r²SCAN single point, 3 runs (6 atoms): from 1.7 min (1,539 k-points) to 2.6 min (1,620 k-points) on 4 vCPUs (AMD EPYC), summing to 6.9 min.", "Together these used 3.5 vCPU-hours.", "These runs were for 3 cuts of its faces together."]}}